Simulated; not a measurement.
{"formula": "Fr2MoBr6", "space_group": "Fm-3m", "property": "band gap", "method": {"name": "HSE06, without phonons or spin–orbit coupling", "program": "dft", "known_error": "In our one test on a magnet of a 4d or 5d metal HSE06's gap was about 2 eV wider than the measured one, and in 44 magnetic insulators of 3d metals it missed by 0.7 eV on average."}, "notes": ["The least direct gap is taken within one spin.", "HSE06's band edges were sought on its k-mesh, at points where the ground state's bands lie at or near their edges, and where its own levels pointed to a narrower gap. So a place that symmetry doesn't fix is usually taken from those bands, and is only rough.", "Spin–orbit coupling, which is left out, may change this gap.", "An atomic sphere holds only a third to three quarters of a 4d or 5d ion's spin.", "Coordinates of k are in the reciprocal axes of the conventional cell.", "The remaining notes are on the crystal's structure and ground state.", "Nearly all the compounds of Fr from which the hull is built are copies of like elements' compounds, so a missing competing phase is likelier than usual.", "r²SCAN+U+rVV10 can choose the wrong magnetic order, or give one to a crystal that really has none."], "caution": "The crystal's structure or ground state is in some doubt; see the notes after the results.", "structure": {"cell": {"a": 10.79}, "sites": [["Fr", "8c", 0.25, 0.25, 0.25], ["Mo", "4a", 0, 0, 0], ["Br", "24e", 0.2377, 0, 0]], "relaxed_in": "r²SCAN+U+rVV10 (U = 2.7 eV on Mo)", "starting_structure": "a guess, made by putting other elements into another crystal's structure, with its cell estimated from like compounds, by learned potentials and a fit to DFT's volumes"}, "values": {"band_gap_eV": 1.28, "gap_type": "indirect", "valence_top_at": "X", "conduction_bottom_at": "Γ", "least_direct_gap_eV": 1.46, "least_direct_gap_at": "near k = (0.67, 0.19, 0.19)", "band_gap_with_spin_orbit_eV": null, "sizes_of_the_largest_moments_within_atomic_spheres_μB": {"Mo": 1.52}}, "ground_state": {"method": "r²SCAN+U+rVV10", "program": "dft", "energy_above_hull_meV_per_atom": 1, "band_gap_eV": 0.97, "band_gap_with_spin_orbit_eV": 0.93, "magnetic_order": "ferromagnetic", "kind_of_order_is_decided_in_this_method": false}, "notes_on_the_results": {"notes": ["Both edges belong to the majority spin.", "HSE06 with spin–orbit coupling isn't set up here for magnets. The change that the coupling makes in r²SCAN+U+rVV10 would leave a gap of 1.24 eV, but what it does to this partly filled shell there needn't hold in HSE06.", "The remaining notes are on the crystal's structure and ground state.", "The magnetic order is undecided, since the lowest states are too close to rank with confidence. The spins lie 7.6 Å or more apart and hardly couple, so they would be paramagnetic at all but the lowest temperatures.", "The gap depends on the order: in r²SCAN+U+rVV10 and on the same k-points, another state, with opposed spins and no net moment, has a gap that is 0.16 eV wider.", "The gap in r²SCAN+U+rVV10 may be too narrow, but a U on Mo or W can also open a gap in a crystal that is really a metal."]}, "run_times": {"this_property": ["HSE06 single point with band energies, 2 runs (9 atoms, 3×3×3 k-mesh, bands at 4 k-points, spin-polarised): 16 to 29 s each on 16 vCPUs.", "PBEsol+U single point, 3 runs (9 atoms, 2×2×2 k-mesh, spin-polarised): 10 to 29 s each on 4 vCPUs (Intel Xeon), summing to 51 s.", "PBEsol+U search for the lowest filling of the orbitals (9 atoms, 2×2×2 k-mesh, spin-polarised, light settings): 2.0 min on 4 vCPUs (Intel Xeon).", "Together these used 24 vCPU-minutes."]}}